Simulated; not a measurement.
{"formula": "NiCuAu6", "space_group": "I4/mmm", "property": "optical response and colour of a metal", "method": {"name": "r²SCAN", "program": "dft", "known_error": "In our tests on 21 metals, its reflectance near 633 nm missed the measured one by 4 percentage points in the median, but by 19 to 28 in copper, TiN and AuAl₂, and in an earlier test by 38 in VN."}, "notes": ["The spectrum is that of independent particles, without local fields or spin–orbit coupling. The free electrons' damping isn't calculated, but taken as 0.1 eV. The transitions between bands are smeared by 0.1 eV, and their lifetimes, which would smooth peaks and dips, are left out.", "A reflectance is a flat surface's at normal incidence, and the colour is that of its mirror reflection in daylight. They and ε are means over polarisations. The film is free-standing and has that mean ε, and the sunlight is AM1.5G. The sphere is far smaller than the wavelength, and a value for a range is a mean over photon energy.", "r²SCAN puts the filled d bands of Au too high, so any transitions from them begin too low, in a true metal by some tenths of an eV.", "The lowest plasmon is taken as the first energy at which ε₁ rises through zero with an ε₂ under 2, or under 5 if that zero is sharp."], "caution": "The crystal's structure or ground state is in some doubt; see the notes after the results.", "values": {"unscreened_plasma_energy_of_free_electrons_eV": 6.62, "least_unscreened_plasma_energy_over_polarisations_eV": 6.12, "polarisation_of_plasmon_and_onset": "across c", "lowest_plasmon_eV": null, "interband_onset_eV": null, "reflectance_percent": {"450 nm": 56, "550 nm": 65, "633 nm": 72, "650 nm": 73}, "permittivity_at_633_nm": {"ε1": -13, "ε2": 13}, "interband_ε2": {"0.5 eV": 28, "0.75 eV": 20, "1 eV": 36, "1.25 eV": 33, "1.5 eV": 22, "2 eV": 12, "3 eV": 7.6, "5 eV": 5.4}, "plasmonic_quality_−ε1/ε2_at_633_nm": 1.1, "colour_CIELAB": {"L*": 85, "a*": 2, "b*": 8, "C*": 9}, "sunlight_absorbed_by_an_opaque_piece_percent": 28, "daylight_through_a_10_nm_film_percent": 33, "width_of_hyperbolic_range_eV": 0.0, "absorption_of_a_small_sphere_in_water_um2_per_um3": {"400 to 700 nm": 24, "700 to 1350 nm": 3.3}, "mean_interband_ε2_from_800_to_2500_nm": 28}, "structure": {"cell": {"a": 4.167, "c": 14.637}, "sites": [["Ni", "2a", 0, 0, 0], ["Cu", "2b", 0, 0, 0.5], ["Au", "4e", 0, 0, 0.2491], ["Au", "8g", 0, 0.5, 0.1109]], "relaxed_in": "r²SCAN", "starting_structure": "a calculated one from the Alexandria database"}, "ground_state": {"method": "r²SCAN", "program": "dft", "energy_above_hull_meV_per_atom": 26, "magnetic_order": "none", "kind_of_order_is_decided_in_this_method": false}, "notes_on_the_results": {"notes": ["The free electrons' plasma energy is 6.62 eV (6.9 across c and 6.1 along c). The plasmon is given for light polarised across c, where the crystal conducts best. That polarisation's ε₁ first rises through zero at 5.41 eV, but with an ε₂ of 4.8 that is too damped to count as a plasmon. With such a loss a zero counts only if its width is under a fifth of its energy, and this one's width is more than that energy. That polarisation has no plasmon up to 24 eV.", "Up to 8 eV, the mean ε₂ of the transitions between bands has a local peak of 37 at 1.1 eV. For light polarised across c, the ε₂ of the transitions between bands is already over 1 at 0.3 eV, the lowest energy that is looked at, so no onset is given.", "At 633 nm, depending on the polarisation, it reflects 73% across c and 71% along c, a contrast of 2 points.", "The absorption of a small sphere of it in water has no strong, clear peak between 0.5 and 5 eV, but rises to 76 μm² per μm³ by 5 eV. The sphere's plasmon needs ε₁ near −3.5 and a small ε₂.", "From 5.42 eV to 5.94 eV, ε₁ is negative for one polarisation and positive for another, and that is the widest of several such stretches. But to count as hyperbolic it has to be larger in size than ε₂ in both, and no such range is 0.05 eV wide. Within that stretch it comes nearest at 5.65 eV, where ε is 0.24 + 4.8i across c and −0.23 + 4.8i along c.", "The remaining notes are on the crystal's structure and ground state.", "The magnetic order is undecided, since the lowest states are too close to rank with confidence."]}, "run_times": {"this_property": ["r²SCAN single point with independent-particle optics (8 atoms, 512 k-points, 124 bands, k·p interpolation between the k-points): 99 s on 4 vCPUs (AMD EPYC)."]}}